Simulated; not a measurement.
{"formula": "Ba2SeS", "space_group": "I4_1/amd", "property": "relaxed structure and formation energy", "method": {"name": "r²SCAN+rVV10", "program": "dft"}, "notes": ["A learned potential took the relaxation's first steps, and DFT finished it. No distortion of lower symmetry was looked for, except any that an order of spins or orbitals brings, so the crystal may be unstable against one.", "The hull is built from a list of measured and predicted phases of these elements, in the same method. Most of those were relaxed by a learned potential and then loosely by DFT, which in a few left the potential's cell as it was.", "The formation energy is relative to bcc Ba, trigonal Se and orthorhombic S₈.", "The gap in r²SCAN+rVV10 is typically 20 to 30% too narrow, by our tests."], "structure": {"origin_choice": 2, "cell": {"a": 6.506, "c": 12.989}, "sites": [["Ba", "8e", 0, 0.25, 0.1301], ["Se", "4a", 0, 0.75, 0.125], ["S", "4b", 0, 0.25, 0.375]], "relaxed_in": "r²SCAN+rVV10", "before_relaxation": {"source": "a calculated one from the Alexandria database", "space_group": "I4_1/amd", "origin_choice": 2, "cell": {"a": 6.578, "c": 13.133}, "sites": [["Ba", "8e", 0, 0.25, 0.1305], ["Se", "4a", 0, 0.75, 0.125], ["S", "4b", 0, 0.25, 0.375]]}}, "values": {"formation_energy_eV_per_atom": -2.414, "energy_above_hull_meV_per_atom": 7, "cohesive_energy_eV_per_atom": 4.97, "band_gap_eV": 2.37, "gap_is_direct": true, "least_direct_gap_eV": 2.37, "density_g_per_cm3": 4.66, "volume_Å3_per_atom": 34.36, "magnetic_order": "none", "dimensions_of_bonding": 3, "is_polar": false, "nearest_neighbours_Å": {"Ba–S": 3.18, "Ba–Se": 3.25}, "neighbours": {"Ba": "3 S (1 at 3.18 and 2 at 3.25 Å) and 3 Se (2 at 3.25 and 1 at 3.31 Å) [BaS₃Se₃ octahedron]", "Se": "6 Ba (4 at 3.25 and 2 at 3.31 Å)", "S": "6 Ba (2 at 3.18 and 4 at 3.25 Å)"}, "lowest_mixture_of_other_formulas": [{"formula": "BaS", "space_group": "Fm-3m", "share_of_atoms": 0.5, "formation_energy_eV_per_atom": -2.448, "structure_is_from": "the Materials Project"}, {"formula": "BaSe", "space_group": "Fm-3m", "share_of_atoms": 0.5, "formation_energy_eV_per_atom": -2.395, "structure_is_from": "the Materials Project"}], "energy_above_that_mixture_meV_per_atom": 7}, "notes_on_the_results": {"notes": ["Through its 3 Se and 3 S, Ba shares edges with 12 Ba, and corners with 6 Ba (Ba–S/Se–Ba 178 to 180°).", "Another structure of this formula, one from Alexandria in space group R-3m, lies 3 meV per atom below the crystal, which counts as a tie, and has nearly the same volume.", "No moments survive from a start with parallel spins.", "The band gap is direct, at Γ."], "on_the_method": {"known_error": "On compounds with a large volume per atom in our tests, it missed measured formation enthalpies by 0.06 eV per atom and volumes by 1.7% on average. Its competing phases and elements may have used any of our builds. Put on one zero, their energies agreed within 0.13 meV per atom in nine of ten, but about one magnetic run in fifty ended in another state."}}, "run_times": {"relaxation_and_ground_state": ["The learned potential PET-MAD, first guess at the structure, which DFT may not use (8 atoms): 15 s on 4 vCPUs (AMD EPYC).", "r²SCAN+rVV10 single point, 2 runs (8 atoms): 8 s (32 k-points, spin-polarised) and 11 s (147 k-points) on 4 vCPUs (AMD EPYC).", "r²SCAN+rVV10 relaxation (8 atoms, 32 k-points, 4 steps): 9 s on 4 vCPUs (AMD EPYC).", "r²SCAN+rVV10 single point with band energies, 2 runs (8 atoms, 32 k-points): 8 s (bands at 6 k-points) and 11 s (bands at 39 k-points) on 4 vCPUs (AMD EPYC).", "Together these used 4.1 vCPU-minutes."]}}